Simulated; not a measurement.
{"formula": "LiTlMnBr4", "space_group": "I-4", "property": "effective masses", "method": {"name": "r²SCAN+U+rVV10 without spin–orbit coupling or phonons, as the bare bands' conductivity masses, averaged over each edge's carriers at 300 K", "program": "The DFT code and BoltzTraP2 26.3.1"}, "notes": ["A carrier's mass is the harmonic mean over directions.", "The distance to the next band is the least at one k-point, among the states within 0.1 eV of the edge.", "Spin–orbit coupling on its heavy atoms can change the masses markedly.", "The moments are held in their order, which a real crystal may have lost at 300 K. Another order, even of nearly the same energy, can halve or double a heavy mass.", "These masses can depend strongly on the U, and with the same U two codes differed by a quarter in one of our tests. Real carriers in such a crystal may hop as small polarons, which are left out.", "The remaining notes are on the crystal's structure and ground state.", "In our tests on five chlorides and bromides, the gap in r²SCAN with a U was up to 1.5 eV too narrow.", "With spin–orbit coupling a gap in r²SCAN+U+rVV10 is usually too narrow, so it needn't be nearer the real one than the gap without.", "r²SCAN+U+rVV10 can choose the wrong magnetic order, or give one to a crystal that really has none."], "caution": "Some of these results are doubtful; see the notes after them.", "structure": {"cell": {"a": 7.233, "c": 8.334}, "sites": [["Li", "2a", 0, 0, 0], ["Tl", "2b", 0, 0, 0.5], ["Mn", "2c", 0, 0.5, 0.25], ["Br", "8g", 0.1904, 0.2227, 0.1586]], "relaxed_in": "r²SCAN+U+rVV10 (U = 1.7 eV on Mn)", "starting_structure": "a calculated one from the Alexandria database"}, "values": {"electron_mass_mₑ": 12, "electron_masses_by_direction_mₑ": {"in the ab plane": 13, "along c": 10}, "electron_density_of_states_mass_mₑ": 14, "effective_density_of_conduction_states_at_300_K_per_cm3": 1.3e+21, "distance_to_the_next_conduction_band_of_its_spin_eV": 0.08, "hole_mass_mₑ": 1.8, "hole_masses_by_direction_mₑ": {"in the ab plane": 1.8, "along c": 1.8}, "hole_density_of_states_mass_mₑ": 1.5, "effective_density_of_valence_states_at_300_K_per_cm3": 4.4e+19, "distance_to_the_next_valence_band_of_its_spin_eV": 0.29}, "ground_state": {"method": "r²SCAN+U+rVV10", "program": "dft", "energy_above_hull_meV_per_atom": 89, "magnetic_order": "antiferromagnetic"}, "notes_on_the_results": {"notes": ["The magnetic cell is twice as large as the crystal's primitive cell. That folds the bands, so the next band can be the same one, brought from another wavevector."], "on_the_method": {"known_error": "We have no test on magnets or on bands as narrow as its electrons', whose masses depend strongly on the functional and the U, and whose real carriers often hop as small polarons."}}, "run_times": {"this_property": ["r²SCAN+U+rVV10 single point with band energies, 6 runs (14 atoms, 96 k-points, spin-polarised): from 9 s (bands at 1 k-point) to 1.8 min (bands at 320 k-points) on 16 vCPUs (Intel Xeon), summing to 4.3 min.", "BoltzTraP2, band interpolation and Boltzmann transport (14 atoms, 14 bands, 163 irreducible k-points): 6 s on 4 vCPUs (AMD EPYC).", "Together these used 70 vCPU-minutes."]}}